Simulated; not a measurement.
{"formula": "TlRuTeO6", "space_group": "P312", "property": "effective masses", "method": {"name": "r²SCAN without spin–orbit coupling or phonons, as the bare bands' conductivity masses, averaged over each edge's carriers at 300 K", "program": "The DFT code and BoltzTraP2 26.3.1", "known_error": "We have no test on magnets, whose masses depend strongly on the functional."}, "notes": ["A carrier's mass is the harmonic mean over directions.", "The distance to the next band is the least at one k-point, among the states within 0.1 eV of the edge.", "The masses are averaged over magnetic domains.", "Spin–orbit coupling on its heavy atoms can change the masses markedly.", "The moments are held in their order, which a real crystal may have lost at 300 K. Another order, even of nearly the same energy, can halve or double a heavy mass.", "Values are capped at 50 mₑ. A heavier mass is only rough, and the interpolation's noise can make it far too light.", "The remaining notes are on the crystal's structure and ground state.", "The magnetic orders were compared without spin–orbit coupling, which is strong on Ru, and can change which is lowest.", "r²SCAN can choose the wrong magnetic order, or give one to a crystal that really has none."], "caution": "Some of these results are doubtful; see the notes after them.", "structure": {"cell": {"a": 5.202, "c": 6.176}, "sites": [["Tl", "1a", 0, 0, 0], ["Ru", "1d", "1/3", "2/3", 0.5], ["Te", "1f", "2/3", "1/3", 0.5], ["O", "6l", -0.0015, 0.3789, 0.6748]], "relaxed_in": "r²SCAN", "starting_structure": "a calculated one from the Alexandria database"}, "values": {"electron_mass_mₑ": 2.8, "electron_masses_by_direction_mₑ": {"in the ab plane": 1.9, "along c": "over 50"}, "electron_density_of_states_mass_mₑ": 6.7, "effective_density_of_conduction_states_at_300_K_per_cm3": 4.3e+20, "distance_to_the_next_conduction_band_of_its_spin_eV": 0.41, "hole_mass_mₑ": 2.0, "hole_masses_by_direction_mₑ": {"in the ab plane": 3.1, "along c": 1.2}, "hole_density_of_states_mass_mₑ": 3.4, "effective_density_of_valence_states_at_300_K_per_cm3": 1.6e+20, "distance_to_the_next_valence_band_of_its_spin_eV": 0.04}, "ground_state": {"method": "r²SCAN", "program": "dft", "energy_above_hull_meV_per_atom": 24, "magnetic_order": "antiferromagnetic", "kind_of_order_is_decided_in_this_method": false}, "notes_on_the_results": {"notes": ["Electrons: 1.88 mₑ in the ab plane and 53 along c, with a harmonic mean of 2.77. Their density-of-states mass, with all bands and valleys, is 6.65 mₑ. At the edge's own wavevector, the next band of its spin lies 0.59 eV higher. Among the states within 0.1 eV of the edge, that vertical distance falls to about 0.41 eV.", "The gap of these bands, 0.73 eV, is well under HSE06's, 1.38, so their edges may be other states than the real ones, or have other shapes.", "The magnetic cell is twice as large as the crystal's primitive cell. That folds the bands, so the next band can be the same one, brought from another wavevector.", "The remaining notes are on the crystal's structure and ground state.", "The magnetic order is undecided, since the states that were compared may fill their orbitals differently.", "Without a U, the gap in r²SCAN of a compound with moments on an open d shell can be several times too narrow."]}, "run_times": {"this_property": ["r²SCAN single point with band energies, 7 runs (18 atoms, 135 k-points, spin-polarised): from 26 s (bands at 1 k-point) to 2.7 min (bands at 320 k-points) on 16 vCPUs (Intel Xeon), summing to 12 min.", "BoltzTraP2, band interpolation and Boltzmann transport (18 atoms, 10 bands, 651 irreducible k-points): 39 s on 4 vCPUs (AMD EPYC).", "Together these used 3.2 vCPU-hours."]}}